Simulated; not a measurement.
{"formula": "Ni15CuAl4", "space_group": "P4/mmm", "property": "vacancy", "of": {"defect": "Ni vacancy", "site": ["Ni", "4i", 0, 0.5, 0.0989], "charge": 0}, "method": {"name": "r²SCAN supercell, relaxed in a fixed cell", "program": "dft", "known_error": "In 25 pure metals the vacancy's energy was 0.3 eV from the measured one on average and up to 1.1 eV off; no alloy or metallic compound was checked, and of magnetic compounds only two oxides, whose O vacancies were 0.3 and 0.9 eV too high."}, "notes": ["It is in a ferromagnetic supercell of 160 atoms that repeats every 10.0 Å.", "An element's sites are numbered in the order in which the structure lists them.", "The remaining notes are on the crystal's structure and ground state.", "r²SCAN can give a metal moments that are too large, or that the real one lacks, and can choose the wrong order."], "caution": "Some of these results are doubtful; see the notes after them.", "values": {"formation_energy_with_its_atom_put_in_its_element_eV": 1.59, "the_same_with_no_atom_moved_eV": 1.64, "element_as": "ferromagnetic fcc Ni (space group Fm-3m)", "change_of_net_moment_muB": -0.6}, "structure": {"cell": {"a": 3.522, "c": 17.601}, "sites": [["Ni", "1a", 0, 0, 0], ["Ni", "2e", 0, 0.5, 0.5], ["Ni", "2g", 0, 0, 0.1993], ["Ni", "2g", 0, 0, 0.3997], ["Ni", "4i", 0, 0.5, 0.0989], ["Ni", "4i", 0, 0.5, 0.2993], ["Cu", "1c", 0.5, 0.5, 0], ["Al", "2h", 0.5, 0.5, 0.1989], ["Al", "2h", 0.5, 0.5, 0.3999]], "relaxed_in": "r²SCAN", "starting_structure": "a calculated one from the Alexandria database"}, "ground_state": {"method": "r²SCAN", "program": "dft", "energy_above_hull_meV_per_atom": 16, "magnetic_order": "ferromagnetic"}, "notes_on_the_results": {"notes": ["Of the sites that DFT relaxed, the cheapest is Ni5.", "Relaxing moves the nearest atoms: 8 Ni by under 0.01 Å; 2 Cu by 0.07 Å inwards; 2 Al by 0.07 Å inwards.", "A learned potential (PET-OMat) gave DFT its first guesses, and found no other low minimum by pushing the atoms around this vacancy. Also relaxed: Ni3, 0.10 eV higher (its largest move is Al's 0.06 Å); Ni1, 0.10 eV higher (its largest move is Cu's 0.04 Å); Ni4, 0.26 eV higher (its largest move is Al's 0.06 Å); Ni6, 0.26 eV higher; Ni2, 0.28 eV higher. Part of that comparison is only on the relaxation's coarser k-points.", "The crystal lies above a mixture that has elemental Ni, so Ni's chemical potential in it may be above the element's, which would raise the energy by as much."]}, "run_times": {"this_property": ["Choice of a supercell: 1 s on 16 vCPUs (AMD EPYC).", "The learned potential PET-OMat, relaxations of a supercell with a vacancy (159 atoms, 6 defect positions): 2.2 min on 16 vCPUs (AMD EPYC).", "r²SCAN relaxation in a fixed cell, 7 runs (8 k-points, spin-polarised, 4 steps): from 90 s (159 atoms) to 9.6 min (160 atoms) on 16 vCPUs, summing to 36 min.", "r²SCAN single point, 9 runs (spin-polarised): from 72 s (20 atoms, 768 k-points) to 14 min (159 atoms, 96 k-points) on 16 vCPUs, summing to 52 min.", "r²SCAN single point (20 atoms, 64 k-points, spin-polarised): 46 s on 4 vCPUs (Intel Xeon).", "r²SCAN single point (159 atoms, 96 k-points, spin-polarised): 20 min on 32 vCPUs (Intel Xeon).", "Together these used 35 vCPU-hours.", "Its runs, timed or not, include those on the perfect crystal, but not any shared ones behind its element's energy."]}}